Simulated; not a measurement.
{"formula": "BaBiO3", "space_group": "P2_1/c", "property": "electronic permittivity and Born charges", "method": {"name": "HSE06 perturbation theory, with the ions held, on the structure from r²SCAN", "program": "dft", "known_error": "In our tests of HSE06 on 19 crystals without moments, the electronic permittivity was typically 2% from the measured one, and at worst 35% too low."}, "notes": ["Those differ slightly, which adds to the error of any difference between the runs, and can by itself fail a check.", "The structure's stability wasn't tested in HSE06.", "The values leave out spin–orbit coupling."], "caution": "Some of these results are doubtful; see the notes after them.", "structure": {"cell": {"a": 6.2, "b": 6.154, "c": 10.645, "beta": 125.31}, "sites": [["Ba", "4e", 0.243, 0.0103, 0.7491], ["Bi", "2a", 0, 0, 0], ["Bi", "2d", 0.5, 0, 0.5], ["O", "4e", 0.1871, 0.2455, 0.461], ["O", "4e", 0.2127, 0.7295, 0.4616], ["O", "4e", 0.3103, 0.0071, 0.2395]], "relaxed_in": "r²SCAN", "starting_structure": "a measured one from the Crystallography Open Database"}, "values": {"electronic_permittivity": null, "refractive_index": null, "principal_refractive_indices": null, "birefringence": null, "reflectance_below_the_gap": null, "electronic_polarisability_Å3_per_formula_unit": null, "electronic_permittivity_tensor": null, "born_charges_e": null}, "ground_state": {"method": "r²SCAN", "program": "dft", "energy_above_hull_meV_per_atom": 0, "magnetic_order": "none"}, "notes_on_the_results": {"notes": ["The numbers that follow are only as calculated, and are too unsure to count as results. The response to a field didn't converge with the k-points of our usual mesh, and a run on a finer one gave no result.", "Electronic permittivity ε∞, with the ions held: 6.47 along b, and from 6.37 to 6.77 in the plane of a and c, with a mean of 6.54. Well below the gap and above the vibrations, the mean gives a refractive index of 2.557, and the birefringence is 0.077.", "Born charges in e, as means over directions: Ba +2.72, Bi1 +6.04, Bi2 +5.18, O1 −2.77 (principal values −4.55, −1.92 and −1.84), O2 −2.77 (principal values −4.57, −1.91 and −1.84), O3 −2.79 (principal values −4.56, −2.00 and −1.80).", "Where the gap without exact exchange is narrow or closed, as it is here, HSE06's electronic permittivity can be far off.", "The remaining notes are on the crystal's structure and ground state.", "In r²SCAN, a gap as narrow as this crystal's is often half the real one, or less."]}, "run_times": {"this_property": ["HSE06 single point (20 atoms, 24 k-points): 25 s on 16 vCPUs (AMD EPYC).", "HSE06 DFPT permittivity and Born charges with their ground state (20 atoms, 24 k-points): 15 min on 32 vCPUs (AMD EPYC).", "r²SCAN DFPT permittivity and Born charges with their ground state (20 atoms, 24 k-points): 1.8 min on 16 vCPUs (AMD EPYC).", "r²SCAN DFPT permittivity and Born charges with their ground state (20 atoms, 72 k-points, 384-point k-mesh for the density and further k-points of its own for the field's response): 3.6 min on 16 vCPUs (AMD EPYC).", "HSE06 DFPT permittivity and Born charges with their ground state, unfinished (20 atoms, 96 k-points): 10 h on 32 vCPUs (AMD EPYC).", "Together these used 329 vCPU-hours."]}}